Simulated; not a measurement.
{"formula": "Cu4HfTe4", "space_group": "I-42m", "property": "relaxed structure and formation energy", "method": {"name": "r²SCAN+rVV10", "program": "dft", "known_error": "On compounds with a large volume per atom in our tests, it missed measured formation enthalpies by 0.06 eV per atom and volumes by 1.7% on average. Its competing phases and elements may have used any of our builds. Put on one zero, their energies agreed within 0.13 meV per atom in nine of ten, but about one magnetic run in fifty ended in another state."}, "notes": ["A learned potential took the relaxation's first steps, and DFT finished it. No distortion of lower symmetry was looked for, except any that an order of spins or orbitals brings, so the crystal may be unstable against one.", "The values with spin–orbit coupling rest on a further run, with no atom moved. All the others leave it out.", "The hull is built from a list of measured and predicted phases of these elements, in the same method. Most of those were relaxed by a learned potential and then loosely by DFT, which in a few left the potential's cell as it was.", "In our tests the cohesive energies of 22 transition metals missed by 0.4 eV per atom on average, and a compound carries its elements' errors in proportion.", "A label such as Cu1 counts that element's sites, in the structure's order.", "The formation energy is relative to fcc Cu, hcp Hf and trigonal Te.", "Our list of phases has no other structure of this formula, so none was compared.", "r²SCAN+rVV10 puts Cu's and Ag's filled d levels too high, so such a compound's gap is typically 0.6 to 1.1 eV too narrow, and can close."], "structure": {"cell": {"a": 5.973, "c": 12.214}, "sites": [["Cu", "4c", 0, 0.5, 0], ["Cu", "4e", 0, 0, 0.2327], ["Hf", "2a", 0, 0, 0], ["Te", "8i", 0.2357, 0.2357, 0.3721]], "relaxed_in": "r²SCAN+rVV10", "before_relaxation": {"source": "a calculated one from the Alexandria database", "space_group": "I-42m", "cell": {"a": 6.046, "c": 12.388}, "sites": [["Cu", "4c", 0, 0.5, 0], ["Cu", "4e", 0, 0, 0.2315], ["Hf", "2a", 0, 0, 0], ["Te", "8i", 0.2363, 0.2363, 0.3728]]}}, "values": {"formation_energy_eV_per_atom": -0.332, "energy_above_hull_meV_per_atom": 54, "cohesive_energy_eV_per_atom": 4.02, "band_gap_eV": 1.37, "gap_is_direct": false, "least_direct_gap_eV": 1.61, "density_g_per_cm3": 7.19, "volume_Å3_per_atom": 24.21, "magnetic_order": "none", "formation_energy_with_spin_orbit_eV_per_atom": -0.325, "band_gap_with_spin_orbit_eV": 1.28, "least_direct_gap_with_spin_orbit_eV": 1.54, "dimensions_of_bonding": 3, "is_polar": false, "nearest_neighbours_Å": {"Cu–Te": 2.57, "Hf–Te": 2.72}, "neighbours": {"Cu1": "4 Te at 2.63 Å and 2 Hf at 2.99 Å [CuTe₄ tetrahedron, angles 106 to 115°]", "Cu2": "4 Te (2 at 2.57 and 2 at 2.62 Å) and 1 Hf at 2.84 Å [CuTe₄ tetrahedron, angles 99 to 120°]", "Hf": "4 Te at 2.72 Å and 6 Cu (2 at 2.84 and 4 at 2.99 Å) [HfTe₄ tetrahedron]", "Te": "4 Cu (1 at 2.57, 1 at 2.62 and 2 at 2.63 Å) and 1 Hf at 2.72 Å"}, "lowest_mixture_of_other_formulas": [{"formula": "Cu2HfTe3", "space_group": "C2/m", "share_of_atoms": 0.667, "formation_energy_eV_per_atom": -0.547, "structure_is_from": "the Materials Project"}, {"formula": "Cu7Te4", "space_group": "P-3m1", "share_of_atoms": 0.306, "formation_energy_eV_per_atom": -0.071, "structure_is_from": "OQMD"}, {"formula": "Cu", "share_of_atoms": 0.028}], "energy_above_that_mixture_meV_per_atom": 54}, "notes_on_the_results": {"notes": ["Through its 4 Te, Cu1 shares edges with 2 Hf, and corners with 12 Cu (Cu–Te–Cu 105 to 115°). Through its 4 Te, Cu2 shares an edge with 1 Hf, and corners with 12 Cu (Cu–Te–Cu 105 to 115°) and 2 Hf. Through its 4 Te, Hf shares edges with 6 Cu, and corners with 4 Cu.", "The relaxed crystal is itself among the listed phases, one from Alexandria.", "No moments survive from a start with parallel spins.", "The band gap is indirect, from Γ to the zone-boundary point k = (0, 0, 1). The least direct gap lies at a point near k = (0, 0, 0.32). Here k is in the reciprocal axes of the conventional cell."]}, "run_times": {"relaxation_and_ground_state": ["The learned potential PET-MAD, first guess at the structure, which DFT may not use (9 atoms): 27 s on 4 vCPUs (AMD EPYC).", "r²SCAN+rVV10 single point, 3 runs (9 atoms): from 9 s (32 k-points) to 23 s (200 k-points) on 4 vCPUs (AMD EPYC), summing to 48 s.", "r²SCAN+rVV10 relaxation (9 atoms, 75 k-points, 4 steps): 16 s on 4 vCPUs (AMD EPYC).", "r²SCAN+rVV10 single point with band energies, 3 runs (9 atoms, 75 k-points): from 8 s (bands at 6 k-points) to 28 s (bands at 49 k-points) on 4 vCPUs (AMD EPYC), summing to 52 s.", "r²SCAN+rVV10+SOC single point with band energies (9 atoms, 32 k-points, bands at 11 k-points): 14 s on 16 vCPUs (AMD EPYC).", "Together these used 13 vCPU-minutes."]}}